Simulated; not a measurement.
{"formula": "Ra2SrPoO6", "space_group": "R-3", "property": "refractive index and optical absorption", "method": {"name": "r²SCAN by independent particles, moved to HSE06's gap, without excitons, local fields, phonons or spin–orbit coupling", "program": "dft", "known_error": "In our tests on 54 crystals with direct gaps over 1.2 eV, it missed the refractive index measured below the gap by 3% on average, while Abbe numbers were about a quarter too high, and absorption near the edge was often only half the measured."}, "notes": ["If p, d or f levels of Po form a band edge, spin–orbit coupling mixes them, which can brighten a weak or forbidden transition, though not one that parity forbids.", "The onsets share the error of HSE06's gap. In our tests on 150 semiconductors to which it gave 1 to 4 eV, HSE06 missed the measured gap by 0.3 eV on average, and was up to about 1 eV too narrow in ionic ones.", "The remaining notes are on the crystal's structure and ground state.", "Nearly all the compounds of Po and Ra from which the hull is built are copies of like elements' compounds, so a missing competing phase is likelier than usual."], "caution": "The crystal's structure or ground state is in some doubt; see the notes after the results.", "structure": {"cell": {"a": 6.293, "c": 15.25}, "sites": [["Ra", "6c", 0, 0, 0.2509], ["Sr", "3a", 0, 0, 0], ["Po", "3b", 0, 0, 0.5], ["O", "18f", 0.03, 0.4736, 0.244]], "relaxed_in": "r²SCAN", "starting_structure": "a guess, made by putting other elements into another crystal's structure, with its cell estimated from like compounds, by learned potentials and a fit to DFT's volumes"}, "values": {"refractive_index_at_long_wavelengths": 1.97, "electronic_permittivity": 3.87, "refractive_index_at_589_nm": 2.02, "refractive_index_at_589_nm_by_polarisation": {"across c": 2.02, "along c": 2.01}, "birefringence_at_long_wavelengths": 0.008, "birefringence_at_589_nm": 0.009, "abbe_number": 26, "onset_of_direct_absorption_at_1_per_μm_eV": 3.81, "onset_above_band_gap_eV": 0.47, "onset_of_direct_absorption_at_10_per_μm_eV": 4.19, "direct_absorption_at_589_nm_per_μm": 0, "efficiency_of_an_ideal_solar_cell_0.5_μm_thick_by_direct_absorption_percent": 0.5}, "ground_state": {"method": "r²SCAN", "program": "dft", "energy_above_hull_meV_per_atom": 0, "magnetic_order": "none"}, "notes_on_the_results": {"notes": ["Every transition is moved up by 1.02 eV, which makes the least direct gap 3.44 eV, as in HSE06. The band gap in HSE06 is 3.34 eV, and without phonons nothing is absorbed between the two.", "The transition across r²SCAN's least direct gap, at Γ, is forbidden or nearly so: its Kane energy 2|p|²/m is under 0.01 eV. The first transition at that point whose mean Kane energy is 1 eV or more lies 0.41 eV higher.", "Direct absorption that is under 1 per μm, but can still matter in a thick piece, begins at the least direct gap of 3.44 eV.", "The polarisations' onsets lie close together: their spread, from where one reaches 1 per μm to where all do, is 0.01 eV.", "Up to 10 eV, the mean ε₂, smoothed by 0.1 eV, has peaks of 3.3 at 4.7 eV and 6.7 at 7.9 eV.", "The remaining notes are on the crystal's structure and ground state.", "Spin–orbit coupling narrows the gap in r²SCAN little, if at all. In our tests on such compounds of Pb, Bi or Po, that gap was typically 20 to 30% narrower than HSE06's, which may itself be too wide."]}, "run_times": {"this_property": ["HSE06 single point with band energies (10 atoms, 4×4×4 k-mesh, bands at 2 k-points): 44 s on 16 vCPUs (Intel Xeon).", "r²SCAN single point with independent-particle optics, 2 runs (10 atoms, 98 k-points): 25 s (1 k-point for the optics, 31 empty bands) and 8.1 min (51 empty bands, k·p interpolation between the k-points) on 4 vCPUs (Intel Xeon).", "Together these used 46 vCPU-minutes."]}}